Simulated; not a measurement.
{"formula": "SrY2PtO5", "space_group": "P4/mbm", "property": "phonon spectrum", "method": {"name": "harmonic phonons by finite displacements in r²SCAN", "program": "Our DFT code for the forces and phonopy 4.13 for the interpolation, with our own scripts for the force constants and sums", "known_error": "In our tests of r²SCAN, 11 of 136 crystals with a measured structure had an imaginary mode, and in 7 crystals whose lowest mode was at 20i to 73i cm⁻¹, VASP's lay within 9 cm⁻¹ of it."}, "notes": ["The force constants are from frozen waves at 6 distinct wavevectors, on a superlattice that is at least 11 Å across.", "The LO–TO splitting is from Born charges and ε∞ found by perturbation theory in our DFT code with r²SCAN.", "The zone's boundary is listed only where a wave doubles the cell.", "The dispersion's lines are in the reciprocal axes of the conventional cell, and run from Γ up to the wave that doubles the primitive cell. A point with * is interpolated, which is least sure for the lowest branches, and can make a real mode imaginary. At ζ = 0 the longitudinal modes have their shift for that direction.", "A negative frequency is an imaginary one.", "The values leave out spin–orbit coupling.", "The remaining notes are on the crystal's structure and ground state.", "In our tests on compounds of Rh, Ir, Pd, Pt or Au with oxygen or a halogen, the gap in r²SCAN was typically 30 to 50% narrower than HSE06's, which may itself be too wide.", "With spin–orbit coupling a gap in r²SCAN is usually too narrow, so it needn't be nearer the real one than the gap without."], "caution": "Some of these results are doubtful; see the notes after them.", "values": {"has_imaginary_modes": true, "most_imaginary_frequency_cm-1": -114, "most_imaginary_at": "Z", "highest_frequency_cm-1": 771, "optical_frequencies_at_gamma_cm-1": [-19, 23, 58, 87, 87, 94, 94, 96, 110, 110, 115, 115, 128, 152, 152, 156, 173, 173, 187, 195, 195, 198, 206, 212, 232, 232, 235, 235, 241, 300, 302, 306, 306, 314, 353, 355, 363, 363, 364, 377, 384, 448, 448, 621, 632, 696, 696, 701, 701, 758, 770], "frequencies_at_zone_boundary_cm-1": {"Z": [-114, 31, 59, 59, 64, 64, 88, 88, 96, 99, 107, 107, 125, 125, 154, 154, 156, 159, 163, 167, 171, 172, 172, 210, 210, 214, 219, 223, 223, 262, 262, 262, 270, 281, 281, 296, 307, 327, 373, 373, 378, 384, 415, 419, 453, 453, 625, 625, 676, 731, 739, 739, 743, 762], "M": [17, 17, 40, 40, 71, 71, 93, 93, 95, 95, 104, 104, 110, 110, 111, 111, 120, 120, 156, 156, 175, 175, 177, 177, 206, 206, 229, 229, 251, 251, 269, 269, 301, 301, 340, 340, 347, 347, 349, 349, 353, 353, 401, 401, 484, 484, 626, 626, 697, 697, 701, 701, 771, 771], "X": [28, 28, 56, 56, 70, 70, 101, 101, 102, 102, 108, 108, 114, 114, 135, 135, 141, 141, 148, 148, 169, 169, 179, 179, 204, 204, 211, 211, 241, 241, 280, 280, 288, 288, 331, 331, 343, 343, 354, 354, 360, 360, 420, 420, 451, 451, 626, 626, 701, 701, 716, 716, 766, 766], "R": [47, 47, 56, 56, 79, 79, 86, 86, 110, 110, 116, 116, 137, 137, 137, 137, 164, 164, 166, 166, 179, 179, 194, 194, 205, 205, 213, 213, 244, 244, 269, 269, 285, 285, 299, 299, 302, 302, 372, 372, 384, 384, 414, 414, 434, 434, 625, 625, 697, 697, 742, 742, 746, 746], "A": [48, 48, 61, 61, 88, 88, 94, 94, 99, 99, 144, 144, 145, 145, 153, 153, 162, 162, 178, 178, 187, 187, 192, 192, 204, 204, 210, 210, 218, 218, 251, 251, 267, 267, 316, 316, 328, 328, 362, 362, 374, 374, 407, 407, 431, 431, 625, 625, 705, 705, 739, 739, 740, 740]}, "dispersion_cm-1": {"(ζ, 0, 0)": {"ζ = 0": [-19, 0, 0, 0, 23, 58, 87, 89, 94, 96, 106, 110, 110, 115, 120, 128, 152, 156, 165, 173, 173, 187, 195, 198, 206, 212, 214, 232, 235, 235, 241, 280, 300, 302, 306, 314, 322, 353, 355, 363, 364, 377, 384, 448, 448, 451, 621, 632, 696, 701, 701, 741, 758, 770], "ζ = 1/4*": [18, 31, 34, 41, 59, 66, 82, 96, 100, 104, 104, 106, 113, 116, 123, 124, 147, 156, 158, 159, 168, 185, 186, 189, 199, 202, 217, 226, 235, 247, 250, 281, 295, 299, 315, 322, 328, 353, 356, 359, 360, 370, 395, 441, 450, 451, 622, 630, 701, 701, 702, 733, 762, 768], "ζ = 1/2": [28, 28, 56, 56, 70, 70, 101, 101, 102, 102, 108, 108, 114, 114, 135, 135, 141, 141, 148, 148, 169, 169, 179, 179, 204, 204, 211, 211, 241, 241, 280, 280, 288, 288, 331, 331, 343, 343, 354, 354, 360, 360, 420, 420, 451, 451, 626, 626, 701, 701, 716, 716, 766, 766]}, "(ζ, ζ, 0)": {"ζ = 0": [-19, 0, 0, 0, 23, 58, 87, 89, 94, 96, 106, 110, 110, 115, 120, 128, 152, 156, 165, 173, 173, 187, 195, 198, 206, 212, 214, 232, 235, 235, 241, 280, 300, 302, 306, 314, 322, 353, 355, 363, 364, 377, 384, 448, 448, 451, 621, 632, 696, 701, 701, 741, 758, 770], "ζ = 1/4*": [18, 31, 43, 45, 65, 79, 84, 87, 99, 100, 105, 110, 114, 116, 125, 126, 137, 146, 153, 161, 164, 172, 175, 177, 195, 209, 223, 226, 240, 249, 259, 283, 295, 296, 321, 330, 338, 353, 354, 357, 363, 366, 385, 428, 461, 468, 623, 629, 697, 701, 701, 722, 765, 771], "ζ = 1/2": [17, 17, 40, 40, 71, 71, 93, 93, 95, 95, 104, 104, 110, 110, 111, 111, 120, 120, 156, 156, 175, 175, 177, 177, 206, 206, 229, 229, 251, 251, 269, 269, 301, 301, 340, 340, 347, 347, 349, 349, 353, 353, 401, 401, 484, 484, 626, 626, 697, 697, 701, 701, 771, 771]}, "(0, 0, ζ)": {"ζ = 0": [-19, 0, 0, 0, 58, 87, 87, 94, 94, 96, 101, 110, 110, 115, 115, 128, 152, 152, 156, 173, 173, 187, 195, 195, 202, 206, 212, 232, 232, 235, 235, 241, 302, 306, 306, 314, 318, 353, 363, 363, 364, 377, 384, 418, 448, 448, 621, 696, 696, 701, 701, 749, 758, 770], "ζ = 1/4*": [-86, 33, 33, 43, 82, 83, 83, 91, 91, 96, 109, 109, 110, 132, 132, 142, 146, 146, 158, 167, 167, 186, 194, 194, 196, 204, 216, 225, 225, 254, 263, 263, 291, 291, 293, 299, 321, 326, 368, 368, 376, 378, 403, 418, 450, 450, 644, 650, 650, 730, 730, 746, 755, 760], "ζ = 1/2": [-114, 31, 59, 59, 64, 64, 88, 88, 96, 99, 107, 107, 125, 125, 154, 154, 156, 159, 163, 167, 171, 172, 172, 210, 210, 214, 219, 223, 223, 262, 262, 262, 270, 281, 281, 296, 307, 327, 373, 373, 378, 384, 415, 419, 453, 453, 625, 625, 676, 731, 739, 739, 743, 762]}}, "density_of_states": {"bin_width_cm-1": 40, "percent_of_modes": [3, 6, 14, 11, 11, 8, 6, 7, 5, 7, 4, 3, 0, 0, 0, 2, 3, 3, 5, 2], "percent_imaginary": 1.0}, "mean_frequency_cm-1": null, "zero_point_energy_meV_per_atom": null, "vibrational_entropy_J_per_K_mol_atoms": null, "isochoric_heat_capacity_J_per_K_mol_atoms": null}, "structure": {"cell": {"a": 6.474, "c": 5.832}, "sites": [["Sr", "2a", 0, 0, 0], ["Y", "4h", 0.1736, 0.6736, 0.5], ["Pt", "2d", 0, 0.5, 0], ["O", "2b", 0, 0, 0.5], ["O", "8k", 0.357, 0.857, 0.2576]], "relaxed_in": "r²SCAN", "starting_structure": "a calculated one from the Alexandria database"}, "ground_state": {"method": "r²SCAN", "program": "our DFT code", "energy_above_hull_meV_per_atom": 52, "magnetic_order": "none"}, "notes_on_the_results": {"notes": ["There are imaginary modes at 2 of the 6 wavevectors that were calculated. The lowest calculated mode is 114i cm⁻¹ at Z. It has 100% of its kinetic energy on O. O moves furthest. So the crystal would distort at 0 K, unless zero-point motion prevents it. Heat can make such a structure stable, which harmonic phonons can't show.", "The optical frequencies at Γ are without the shift of the longitudinal modes, which takes none above the highest.", "The sums over the modes don't count as values, since they need every mode to be real. With every imaginary mode, which is 1.0% of all, taken as a real one of the same size, the sums over the zone give a mean frequency of 284 cm⁻¹, a zero-point energy of 52.8 meV per atom, and at 298 K an entropy of 26.5 and a heat capacity of 20.7 J/(K·mol of atoms). The lowest gap in the spectrum runs from 484 to 621 cm⁻¹."]}, "run_times": {"this_property": ["Our DFT code, r²SCAN single point (18 atoms, 128 k-points): 15 s on 4 vCPUs (AMD EPYC).", "Our DFT code, r²SCAN single point, 42 runs: from 15 s (18 atoms, 128 k-points) to 96 s (36 atoms, 64 k-points) on 16 vCPUs, summing to 24 min.", "Our DFT code, r²SCAN DFPT permittivity and Born charges with their ground state (18 atoms, 36 k-points, further k-points of its own for the field's response): 12 s on 16 vCPUs (AMD EPYC).", "phonopy, phonon spectrum and thermal properties from given force constants (18 atoms): 2 s on 4 vCPUs (AMD EPYC).", "phonopy, phonon density of states from given force constants (18 atoms): 2 s on 4 vCPUs (AMD EPYC).", "phonopy, phonon dispersion from given force constants (18 atoms): 1 s on 4 vCPUs (AMD EPYC).", "Together these used 6.5 vCPU-hours."]}}